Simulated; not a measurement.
{"formula": "InGeTe3", "space_group": "R-3", "property": "band gap", "method": {"name": "HSE06, without phonons or spin–orbit coupling, but for the values that name the coupling", "program": "dft", "known_error": "In our tests on 150 semiconductors to which it gave 1 to 4 eV, HSE06 missed the measured gap by 0.3 eV on average, and was up to about 1 eV too narrow in ionic ones."}, "notes": ["The change that spin–orbit coupling makes to the gap is from HSE06 made self-consistent with it.", "In our tests on 16 gaps under 4 eV, HSE06 with the coupling was 0.2 eV narrower than measured on average, and it can be 1 eV narrower in an ionic crystal.", "Coordinates of k are in the reciprocal axes of the conventional cell."], "structure": {"cell": {"a": 7.144, "c": 21.591}, "sites": [["In", "6c", 0, 0, 0.1664], ["Ge", "6c", 0, 0, 0.4442], ["Te", "18f", 0.0012, 0.348, 0.4119]], "relaxed_in": "r²SCAN+rVV10", "starting_structure": "a calculated one from the Open Quantum Materials Database"}, "values": {"band_gap_eV": 1.15, "gap_type": "indirect", "valence_top_at": "zone-boundary point k = (0, 0.5, 1)", "conduction_bottom_at": "Γ", "least_direct_gap_eV": 1.28, "least_direct_gap_at": "Γ", "band_gap_with_spin_orbit_eV": 0.95, "least_direct_gap_with_spin_orbit_eV": 1.0}, "ground_state": {"method": "r²SCAN+rVV10", "program": "dft", "energy_above_hull_meV_per_atom": 0, "band_gap_eV": 0.87, "band_gap_with_spin_orbit_eV": 0.71, "magnetic_order": "none"}, "run_times": {"this_property": ["HSE06 single point with band energies, 2 runs (10 atoms): 15 s (16 k-points, bands at 1 k-point) and 41 s (4×4×4 k-mesh, bands at 3 k-points) on 16 vCPUs (AMD EPYC).", "HSE06+SOC single point with band energies (10 atoms, 16 k-points, bands at 1 k-point): 50 s on 32 vCPUs (AMD EPYC).", "Together these used 42 vCPU-minutes."]}}